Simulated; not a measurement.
{"formula": "HoPO4", "space_group": "I4_1/amd", "property": "the elastic constants, and the bulk, shear and Young's moduli", "method": {"name": "small strains, starting from the crystal as relaxed in revPBE", "program": "our DFT code", "run_in": "revPBE", "as_run": ["Our DFT code strained the relaxed crystal, in revPBE."], "by_quantity": ["bulk modulus: revPBE, Hill's mean"], "in_general": "The cell is strained slightly along each independent direction, its atoms are relaxed, and the elastic constants are read from the stresses, in the ground state's own method and magnetic order. The moduli are Hill's means for a dense polycrystal at 0 K. They say how a perfect crystal gives at first, and nothing of when it yields or breaks. Our DFT code, VASP or ABINIT gives the forces and stresses, and our own scripts fit the constants to them. Outside our DFT code they also relax the atoms, and they correct VASP's stress for its cutoff.", "caveats": ["Our PAW files hold the 4f electrons of Ho in the core, as those of a trivalent ion, so its 4f moments and levels are left out unless a method treats that shell by name."]}, "notes": ["Our DFT code strained the relaxed crystal, in revPBE."], "caution": "Some of these results are doubtful; see the notes after them.", "values": {"bulk_modulus_in_GPa": 125, "shear_modulus_in_GPa": 60, "Young's_modulus_in_GPa": 154}, "structure": {"origin_choice": 2, "cell": {"a": 7.012, "c": 6.056}, "sites": [["Ho", "4a", 0, 0.75, 0.125], ["P", "4b", 0, 0.25, 0.375], ["O", "16h", 0, 0.0763, 0.2135]], "relaxed_in": "revPBE", "starting_structure": "a measured one from the Crystallography Open Database"}, "notes_on_the_results": {"notes": ["Elastic constants in GPa (atoms relaxed under strains of about 1%, x along a and y in the plane of a and b): C₁₁ = 220, C₁₂ = 24.4, C₁₃ = 88.0, C₃₃ = 343, C₄₄ = 68.0, C₆₆ = 19.7.", "A polycrystal, by Hill's mean: bulk modulus 125 GPa, shear modulus 59.5 GPa, Young's modulus 154 GPa, Poisson's ratio 0.29. The crystal is so anisotropic that the mean is only a rough guide, since Reuss's and Voigt's bounds put the shear modulus between 49.1 and 70.0 GPa."]}, "run_times": {"this_calculation": ["Our DFT code, revPBE relaxation in a fixed cell for the elastic constants, 4 runs (12 atoms, 5×5×5 k-mesh): from 21 s (4 steps) to 84 s (7 steps) on 4 vCPUs (Intel Xeon), summing to 3.5 min."]}}